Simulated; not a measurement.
{"formula": "Dy2MoO6", "space_group": "C2/c", "property": "Bader charges", "method": {"name": "r²SCAN, with Bader's analysis of the density", "program": "our DFT code", "known_error": "In our tests on ten compounds of lanthanides with 4f in the core, our DFT code's charge on the lanthanide was 0.03 to 0.08 e higher than VASP's, and no other element's differed by more."}, "notes": ["Sites are numbered by element in the order of the structure's list, and are given only where an element's atoms differ by 0.05 e or more.", "A Bader charge is not an oxidation state: in a salt it's usually smaller, and in an alloy it also counts how the atoms share the space.", "Our own script averages the atoms' charges, and gives any maximum of the density on a bond between two like atoms of a non-metal or metalloid to those atoms.", "The remaining notes are on the crystal's structure and ground state.", "Dy is calculated as trivalent, with its 4f electrons held in the core, so their moment and levels are left out. Its PAW file is pslibrary's, regenerated with an added f projector that was set by agreement with VASP.", "The gap in r²SCAN is usually too narrow, but the 4f levels that are left out, above all Pr's and Tb's, can really lie inside a wide gap, and make the real one narrower still."], "caution": "The crystal's structure or ground state is in some doubt; see the notes after the results.", "values": {"mean_charges_e": {"Dy": 2.24, "Mo": 2.81, "O": -1.21}, "charges_of_unlike_sites_e": {"O1": -1.37, "O2": -1.11, "O3": -1.4, "O4": -1.14, "O5": -1.15, "O6": -1.11}, "mean_basin_volumes_Å3": {"Dy": 13.1, "Mo": 9.3, "O": 13.1}}, "structure": {"cell": {"a": 16.34, "b": 11.014, "c": 5.34, "beta": 108.3}, "sites": [["Dy", "4e", 0, 0.1078, 0.25], ["Dy", "4e", 0, 0.6355, 0.25], ["Dy", "8f", 0.168, 0.1165, 0.8791], ["Mo", "8f", 0.1545, 0.3591, 0.4383], ["O", "8f", 0.0725, 0.2357, 0.5832], ["O", "8f", 0.08, 0.4684, 0.4855], ["O", "8f", 0.0916, 0.0182, 0.0792], ["O", "8f", 0.1057, 0.2796, 0.1313], ["O", "8f", 0.2283, 0.2965, 0.7404], ["O", "8f", 0.2356, 0.4478, 0.3617]], "relaxed_in": "r²SCAN", "starting_structure": "a measured one from the Crystallography Open Database"}, "ground_state": {"method": "r²SCAN", "program": "our DFT code", "energy_above_hull_meV_per_atom": 0, "magnetic_order_without_4f_moments": "none"}, "notes_on_the_results": {"notes": ["The remaining notes are on the crystal's structure and ground state.", "Learned potentials relaxed some other structures of this formula and put them higher, and DFT didn't calculate them, so one may still be lower."]}, "run_times": {"this_property": ["Our DFT code, r²SCAN single point with Bader charges (36 atoms, 105 k-points): 28 s on 16 vCPUs (AMD EPYC)."]}}